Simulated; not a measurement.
{"formula": "Ti5TaO12", "space_group": "C2/m", "property": "relaxed structure and formation energy", "method": {"name": "r²SCAN", "program": "dft", "known_error": "On oxides and halides in our tests, it missed measured formation enthalpies by 0.07 eV per atom and volumes by 1% on average. Its competing phases and elements may have used one too. Put on one zero, their energies agreed within 0.13 meV per atom in nine of ten, but about one magnetic run in fifty ended in another state."}, "notes": ["A learned potential took the relaxation's first steps, and DFT finished it. No distortion of lower symmetry was looked for, except any that an order of spins or orbitals brings, so the crystal may be unstable against one.", "The values with spin–orbit coupling rest on a further run, with no atom moved and the spins started along c. All the others leave it out.", "The hull is built from a list of measured and predicted phases of these elements, in the same method. Most of those were relaxed by a learned potential and then loosely by DFT, which in a few left the potential's cell as it was.", "In our tests the cohesive energies of 22 transition metals missed by 0.4 eV per atom on average, and a compound carries its elements' errors in proportion.", "The states at the Fermi level are averaged over about 0.1 eV.", "A label such as Ti1 counts that element's sites, in the structure's order.", "The formation energy is relative to ω-Ti (lower in r²SCAN than its usual form), bcc Ta and O₂ molecules.", "Our list of phases has no other structure of this formula, so none was compared.", "Without a U, r²SCAN can turn an insulating oxide or halide with moments into a metal.", "r²SCAN can give a metal moments that are too large, or that the real one lacks, and can choose the wrong order."], "caution": "Some of these results are doubtful; see the notes after them.", "structure": {"cell": {"a": 8.843, "b": 6.575, "c": 7.187, "beta": 113.16}, "sites": [["Ti", "2a", 0, 0, 0], ["Ti", "4i", 0.3381, 0, 0.3262], ["Ti", "4i", 0.34, 0, 0.8384], ["Ta", "2c", 0, 0, 0.5], ["O", "4g", 0, 0.3031, 0], ["O", "4i", 0.1023, 0, 0.2972], ["O", "4i", 0.2315, 0, 0.0356], ["O", "4i", 0.4338, 0, 0.6291], ["O", "8j", 0.1666, 0.1972, 0.6673]], "relaxed_in": "r²SCAN", "before_relaxation": {"source": "a guess, made by putting other elements into another crystal's structure, and relaxing or resizing it with learned potentials", "space_group": "C2/m", "cell": {"a": 8.837, "b": 6.572, "c": 7.186, "beta": 113.27}, "sites": [["Ti", "2a", 0, 0, 0], ["Ti", "4i", 0.3376, 0, 0.3259], ["Ti", "4i", 0.3398, 0, 0.837], ["Ta", "2c", 0, 0, 0.5], ["O", "4g", 0, 0.3039, 0], ["O", "4i", 0.1022, 0, 0.2964], ["O", "4i", 0.2312, 0, 0.0345], ["O", "4i", 0.4339, 0, 0.6293], ["O", "8j", 0.1672, 0.1974, 0.6672]]}}, "values": {"formation_energy_eV_per_atom": -3.269, "energy_above_hull_meV_per_atom": 6, "cohesive_energy_eV_per_atom": 6.91, "band_gap_eV": 0.0, "states_at_fermi_level_per_eV_per_atom": 0.36, "unenhanced_sommerfeld_coefficient_mJ_per_K2_per_mol_of_atoms": 0.84, "density_g_per_cm3": 5.29, "volume_Å3_per_atom": 10.67, "magnetic_order": "ferromagnetic", "kind_of_order_is_decided_in_this_method": false, "net_moment_μB_per_formula_unit": 1.0, "formation_energy_with_spin_orbit_eV_per_atom": -3.268, "band_gap_with_spin_orbit_eV": 0.0, "states_at_fermi_level_with_spin_orbit_per_eV_per_atom": 0.36, "dimensions_of_bonding": 3, "is_polar": false, "nearest_neighbours_Å": {"Ti–O": 1.91, "Ta–O": 1.98}, "neighbours": {"Ti1, Ti2 and Ti3": "6 O at 1.91 to 2.02 Å [TiO₆ octahedron, angles 80 to 102°]", "Ta": "6 O (4 at 1.98 and 2 at 2.00 Å) [TaO₆ octahedron, angles 82 to 98°]", "O1, O3 and O4": "3 Ti at 1.91 to 2.00 Å", "O2": "2 Ti at 1.96 and 2.01 Å and 1 Ta at 2.00 Å", "O5": "1 Ta at 1.98 Å and 2 Ti at 1.99 and 2.02 Å"}, "shortest_distances_of_other_pairs_Å": {"Ti–Ti": 2.87, "Ti–Ta": 3.03}, "lowest_mixture_of_other_formulas": [{"formula": "Ti15TaO32", "space_group": "P-4m2", "share_of_atoms": 0.615, "formation_energy_eV_per_atom": -3.312, "structure_is_by_analogy": true}, {"formula": "Ti2TaO6", "space_group": "P4_2/mnm", "share_of_atoms": 0.385, "formation_energy_eV_per_atom": -3.216, "structure_is_by_analogy": true}], "energy_above_that_mixture_meV_per_atom": 6}, "notes_on_the_results": {"notes": ["The relaxed crystal is itself among the listed phases, one built by analogy with a form of Ti₅NbO₁₂.", "The magnetic order is undecided, since the lowest states are too close to rank with confidence.", "Its Fermi level lies about 0.3 eV above a gap of about 2.3 eV, with 1 electron between them for every 18 atoms."]}, "run_times": {"relaxation_and_ground_state": ["The learned potential PET-MAD, first guess at the structure, which DFT may not use (18 atoms): 15 s on 4 vCPUs (Intel Xeon).", "r²SCAN single point, 2 runs (18 atoms): 11 s (144 k-points, light settings) and 19 s (48 k-points, spin-polarised) on 4 vCPUs (AMD EPYC).", "r²SCAN single point, 16 runs: from 6 s (18 atoms, 144 k-points, spin-polarised, light settings) to 59 s (36 atoms, 243 k-points, spin-polarised) on 16 vCPUs (AMD EPYC), summing to 4.5 min.", "r²SCAN relaxation, 3 runs: from 14 s (18 atoms, 245 k-points, 4 steps) to 65 s (36 atoms, 120 k-points, spin-polarised, 6 steps) on 16 vCPUs (AMD EPYC), summing to 1.9 min.", "r²SCAN single point with band energies, 2 runs (18 atoms, 486 k-points, spin-polarised): 33 s (bands at 320 k-points) and 35 s (bands at 30 k-points) on 16 vCPUs (AMD EPYC).", "r²SCAN single point with density of states (18 atoms, 128 k-points, 1,024-point k-mesh for the density of states, spin-polarised): 29 s on 16 vCPUs (AMD EPYC).", "r²SCAN+SOC single point with density of states (18 atoms, 128 k-points, 1,024-point k-mesh for the density of states): 6.5 min on 16 vCPUs (AMD EPYC).", "Together these used 3.9 vCPU-hours."]}}